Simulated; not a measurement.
{"formula": "Zr3Ag5", "space_group": "P4/mmm", "property": "orbital make-up of the electronic states", "method": {"name": "r²SCAN, with Löwdin's projections of the states", "program": "our DFT code", "known_error": "In our tests on 61 crystals, our DFT code and VASP agreed within 0.05 eV on a centre and 1 point on a share nine times in ten, but another choice of orbitals often changes a share by 10 to 60% of itself, and typically moves a centre by 0.1 eV, or by 0.3 for an early metal's d and 0.7 for a metal's p."}, "notes": ["Our DFT code projects the states on free atoms' orbitals, made orthogonal by Löwdin's method, and our own script averages over energy, so counts and shares are approximate.", "A shell's centre is the mean energy of the middle 80% of its filled states, over all its element's atoms, and its marks are the means around their 10% and 90% points. Its count includes its share of the bonds, so a formally empty shell has one too.", "Energies are from the Fermi level, and states are counted down to −12 eV, or −17 for Zr 4d. A shell may have gaps between its marks, so its centre is a mean and needn't be a level. Weight in a distant band can pull a mark far out, and the centre too.", "Densities of states are of both spins, and are converged to about 5%, except beside narrow peaks and in dips. Those at the Fermi level are averaged over about 0.1 eV, so beside a steep edge they take in its tail.", "The rest of the states lies in shells that aren't named, such as most elements' outer s, or in no orbital, as between the atoms. Most metals' empty p shells aren't projected on, so their neighbours' counts and shares take in part of that weight."], "values": {"filled_shells": {"Zr 4d": {"electrons_per_atom": 3.1, "centre_eV": -1.37, "lower_mark_eV": -3.5, "upper_mark_eV": -0.3}, "Ag 4d": {"electrons_per_atom": 9.8, "centre_eV": -4.94, "lower_mark_eV": -6.1, "upper_mark_eV": -3.7}}, "states_at_the_fermi_level_per_eV_per_atom": 0.49, "mean_states_per_eV_per_atom_in_ranges_from_the_fermi_level": {"−1.5 to 0 eV": 0.65, "−0.3 to 0 eV": 0.58, "0 to 0.3 eV": 0.43, "0 to 1.5 eV": 0.63}, "shares_at_the_fermi_level_percent": {"Zr 4d": 62, "Ag 4d": 4, "the rest": 34}, "states_at_the_fermi_level_per_eV_per_atom_of_its_element": {"Zr 4d": 0.81, "Ag 4d": 0.029}}, "structure": {"cell": {"a": 3.354, "c": 13.853}, "sites": [["Zr", "1a", 0, 0, 0], ["Zr", "2h", 0.5, 0.5, 0.1464], ["Ag", "1b", 0, 0, 0.5], ["Ag", "2g", 0, 0, 0.2755], ["Ag", "2h", 0.5, 0.5, 0.3882]], "relaxed_in": "r²SCAN", "starting_structure": "a calculated one from the Alexandria database"}, "ground_state": {"method": "r²SCAN", "program": "our DFT code", "energy_above_hull_meV_per_atom": 72, "magnetic_order": "none"}, "notes_on_the_results": {"notes": ["Within 1.5 eV of the Fermi level the density of states, per eV and atom and averaged over about 0.1 eV, is highest (0.98) at +1.10 eV. Within 1.5 eV of the Fermi level it is lowest (0.41) at +0.15 eV."]}, "run_times": {"this_property": ["Our DFT code, r²SCAN single point with density of states (8 atoms, 363 k-points, 2,000-point k-mesh for the density of states): 14 s on 16 vCPUs (AMD EPYC)."]}}